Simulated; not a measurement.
{"formula": "Ca4HoO(BO3)3", "space_group": "Cm", "property": "Bader charges", "method": {"name": "r²SCAN, with Bader's analysis of the density", "program": "our DFT code", "known_error": "In our tests on ten compounds of lanthanides with 4f in the core, our DFT code's charge on the lanthanide was 0.03 to 0.08 e higher than VASP's, and no other element's differed by more."}, "notes": ["Sites are numbered by element in the order of the structure's list, and are given only where an element's atoms differ by 0.05 e or more.", "A Bader charge is not an oxidation state: in a salt it's usually smaller, and in an alloy it also counts how the atoms share the space.", "Our own script averages the atoms' charges, and gives any maximum of the density on a bond between two like atoms of a non-metal or metalloid to those atoms.", "The remaining notes are on the crystal's structure and ground state.", "Ho is calculated as trivalent, with its 4f electrons held in the core, so their moment and levels are left out. Its PAW file is pslibrary's, regenerated with an added f projector that was set by agreement with VASP.", "The gap in r²SCAN is usually too narrow, but the 4f levels that are left out, above all Pr's and Tb's, can really lie inside a wide gap, and make the real one narrower still."], "structure": {"cell": {"a": 8.05, "b": 15.956, "c": 3.514, "beta": 101.18}, "sites": [["Ca", "4b", 0, 0.1119, 0], ["Ca", "4b", 0.1198, 0.317, 0.324], ["Ho", "2a", 0.3619, 0, 0.6757], ["B", "2a", 0.7306, 0, 0.3717], ["B", "4b", 0.3078, 0.1936, 0.7534], ["O", "2a", 0.1912, 0, 0.0971], ["O", "2a", 0.556, 0, 0.2751], ["O", "4b", 0.1487, 0.1731, 0.5569], ["O", "4b", 0.3172, 0.4253, 0.42], ["O", "4b", 0.331, 0.2679, 0.9529], ["O", "4b", 0.4432, 0.14, 0.7471]], "relaxed_in": "r²SCAN", "starting_structure": "a calculated one from the Open Quantum Materials Database"}, "values": {"mean_charges_e": {"Ca": 1.61, "Ho": 2.23, "B": 2.4, "O": -1.59}, "charges_of_unlike_sites_e": {"O1": -1.46, "O2": -1.59, "O3": -1.61, "O4": -1.61, "O5": -1.61, "O6": -1.59}, "mean_basin_volumes_Å3": {"Ca": 11.7, "Ho": 13.5, "B": 1.6, "O": 15.6}}, "ground_state": {"method": "r²SCAN", "program": "our DFT code", "energy_above_hull_meV_per_atom": 5, "magnetic_order_without_4f_moments": "none"}, "run_times": {"this_property": ["Our DFT code, r²SCAN single point with Bader charges (18 atoms, 192 k-points): 21 s on 16 vCPUs (AMD EPYC)."]}}